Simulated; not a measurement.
{"formula": "Zn0.75Cd0.25Te", "space_group": "P6_3mc", "property": "random alloy", "of": {"alloy": "Zn1-xCdxTe", "x": 0.25}, "method": {"name": "r²SCAN+rVV10 on a special quasirandom cell of 80 atoms, at 0 K and without the entropy of mixing; the gap is HSE06's without spin–orbit coupling, self-consistent on one k-point, plus what a dense mesh adds in the end members, and with degenerate band edges averaged", "program": "The DFT code, and icet 4.0 for the arrangement", "known_error": "In our tests on 14 alloys of tetrahedral semiconductors, the gap (with spin–orbit coupling, where that was calculated) was on average 0.2 eV narrower than the measured one (mostly at low temperature); outside the nitrides the bowing was on average 0.1 eV off, and usually too small; and six alloys' interaction parameters lay on average 0.03 eV from those fitted to phase diagrams, usually above."}, "notes": ["The gap with spin–orbit coupling is HSE06's, less the 0.27 eV that the coupling takes from the end members' gaps in r²SCAN+rVV10, in proportion.", "The distances are means over each shared site's 4 nearest atoms.", "The formation energy is relative to hcp Zn, hcp Cd and trigonal Te."], "values": {"band_gap_eV": 2.1, "band_gap_with_spin_orbit_eV": 1.83, "gap_type": "direct", "valence_top_at": "Γ", "conduction_bottom_at": "Γ", "bowing_at_this_x_eV": 0.33, "end_members_gaps_in_this_structure_eV": {"ZnTe": 2.35, "CdTe": 1.61}, "mixing_energy_meV_per_atom": 7.9, "interaction_parameter_eV_per_shared_site": 0.085, "formation_energy_eV_per_atom": -0.517, "density_g_per_cm3": 5.74, "volume_Å3_per_atom": 29.64, "volume_above_vegards_law_percent": -0.1, "mean_nearest_neighbour_distances_Å": {"Zn–Te": 2.64, "Cd–Te": 2.8}}, "structure": {"cell": {"a": 4.364, "c": 7.187}, "sites": [[{"Zn": 0.75, "Cd": 0.25}, "2b", "1/3", "2/3", 0], ["Te", "2b", "1/3", "2/3", 0.3734]], "relaxed_in": "r²SCAN+rVV10", "starting_structure": "one between the relaxed ZnTe and CdTe, both begun in the structure of ZnTe, which is a measured one from the Crystallography Open Database"}, "ground_state": {"method": "r²SCAN+rVV10", "program": "dft", "energy_above_hull_meV_per_atom": 13}, "notes_on_the_results": {"notes": ["Among measured and predicted phases the hull is of ZnTe (F-43m) and CdTe (F-43m), and lies 5 meV per atom below the end members in this structure, from which the mixing energy is taken.", "The structure is the supercell's average, in ZnTe's symmetry, and the atoms lie up to 0.23 Å from its sites. A learned potential took the relaxation's first steps, and DFT finished it.", "Another structure of this formula, one built by analogy in space group P-43m, lies 2 meV per atom below the crystal, which counts as a tie, and has nearly the same volume."]}, "run_times": {"this_property": ["r²SCAN+rVV10 single point, 3 runs (4 atoms): from 4 s (108 k-points, spin-polarised) to 5 s (75 k-points) on 4 vCPUs (AMD EPYC), summing to 14 s.", "r²SCAN+rVV10 relaxation (4 atoms, 108 k-points, 5 steps): 7 s on 4 vCPUs (AMD EPYC 9R45).", "r²SCAN+rVV10 single point with band energies, 2 runs (4 atoms, 108 k-points): 5 s (bands at 3 k-points) and 8 s (bands at 64 k-points) on 4 vCPUs (AMD EPYC).", "r²SCAN+rVV10+SOC single point with band energies (4 atoms, 75 k-points, bands at 8 k-points): 9 s on 4 vCPUs (AMD EPYC).", "r²SCAN+rVV10+SOC single point with band energies (4 atoms, 75 k-points, with a search for the band edges over many further k-points): 5 s on 16 vCPUs (AMD EPYC).", "The learned potential PET-MAD, first guess at the structure, which DFT may not use (4 atoms): 17 s on 4 vCPUs (AMD EPYC).", "r²SCAN+rVV10 single point, 4 runs (4 atoms): from 8 s (75 k-points, spin-polarised) to 16 s (160 k-points) on 4 vCPUs (AMD EPYC), summing to 45 s.", "r²SCAN+rVV10 relaxation (4 atoms, 75 k-points, 5 steps): 10 s on 4 vCPUs (AMD EPYC).", "r²SCAN+rVV10 relaxation (80 atoms, 2×2×2 k-mesh, 4 steps): 2.0 min on 16 vCPUs (AMD EPYC).", "r²SCAN+rVV10 single point with band energies, 4 runs (4 atoms): from 6 s (75 k-points, bands at 3 k-points) to 10 s (75 k-points, bands at 60 k-points) on 4 vCPUs (AMD EPYC), summing to 30 s.", "r²SCAN+rVV10 single point with band energies (80 atoms, 1 k-point, bands at 1 k-point): 22 s on 16 vCPUs (AMD EPYC).", "The learned potential PET-MAD, relaxations of the shaken end members, with the choice of their supercell (80 atoms): 55 s on 4 vCPUs (AMD EPYC).", "HSE06 single point with band energies, 4 runs (4 atoms, bands at 3 k-points): from 11 s (108 k-points) to 21 s (144 k-points) on 16 vCPUs (AMD EPYC), summing to 63 s.", "icet and the learned potential PET-MAD, search for a special quasirandom structure, and its relaxation to start DFT from (80 atoms): 39 s on 4 vCPUs (AMD EPYC).", "r²SCAN+rVV10+SOC single point with band energies, 2 runs (4 atoms, 20 k-points, bands at 3 k-points): 12 to 17 s each on 4 vCPUs (AMD EPYC).", "HSE06 single point with unfolded bands (80 atoms, 1 k-point, bands at 1 k-point): 16 min on 32 vCPUs (AMD EPYC).", "Together these used 9.7 vCPU-hours.", "Of these, the runs added for a random alloy's supercell (methods run: r²SCAN+rVV10, a learned potential, HSE06, r²SCAN+rVV10+SOC) used 9.7 vCPU-hours.", "A calculation may also rest on runs that weren't added for it.", "Its runs, timed or not, include those on its pure end members."]}}